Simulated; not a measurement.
{"formula": "SnO2", "space_group": "P4_2/mnm", "property": "the gap in a hybrid that is tuned to an exact condition in this crystal", "method": {"name": "an optimally tuned hybrid, starting from the crystal as relaxed in r²SCAN", "program": "Our DFT code; Quantum ESPRESSO 7.5 and the patched development version 8.0dev_s227 for the tuning; Wannier90 4.0.3", "run_in": "an optimally tuned hybrid with spin–orbit coupling", "in_general": "It is a PBE-based variant of Wing et al.'s hybrid (arXiv:2012.03278). Exact exchange has a share 1/ε∞ at long range. At short range it is tuned until removing an electron from a valence Wannier function costs its level's depth. Elements beyond Ni bring spin–orbit coupling. On 16 simple solids' measured cells, ours missed measured gaps by 0.13 eV on average, 0.4 at worst, allowing for omitted zero-point motion. Quantum ESPRESSO gives the energies, Wannier90 the function, pydefect the images' term and our DFT code the bands. Our own scripts find the share and the function's level and spread, and take spin–orbit coupling and off-mesh edges from a simpler hybrid.", "caveats": ["With r²SCAN's permittivity in place of a hybrid's, this version's gaps lay 0.1 eV under the published method's on average in 16 solids, and 0.3 eV under at most."]}, "notes": ["The crystal as relaxed in r²SCAN was calculated, with no atom moved, in a hybrid based on PBE whose share of exact exchange changes smoothly with the distance between electrons, from one value to another, and is half-way at 1.3 Å. That distance, set by a range parameter of 0.2 per bohr, is held fixed. Quantum ESPRESSO and Wannier90 tuned the share, and our DFT code gave the bands.", "The share at short range was tuned on a Wannier function of the topmost isolated valence bands (6 per formula unit), the one whose mean level was highest in a first trial. Its centre is at O, and its spread is 0.88 Å²."], "values": {"band_gap_by_the_optimally_tuned_hybrid_in_eV": 3.54, "excess_of_the_least_direct_gap_over_the_band_gap_by_the_optimally_tuned_hybrid_in_eV": 0, "tuned_share_of_exact_exchange_at_short_range_in_%": 25.3, "spread_of_the_Wannier_function_that_it's_tuned_on_in_Å²": 0.88}, "structure": {"cell": {"a": 4.76, "c": 3.201}, "sites": [["Sn", "2a", 0, 0, 0], ["O", "4f", 0.3059, 0.3059, 0]], "relaxed_in": "r²SCAN", "starting_structure": "a measured one from the Crystallography Open Database"}, "notes_on_the_results": {"notes": ["At long range the share is 24.3%, the inverse of the electronic permittivity, which by perturbation theory in r²SCAN is 4.12, the mean of the principal values 4.00, 4.00 and 4.35.", "In exact theory, taking an electron out of the highest filled level costs just that level's depth. A solid's bands are too spread out to show whether a hybrid obeys this, so it is asked of the function. In a cell of 48 atoms, with 0.61 eV added for the hole's periodic images, taking the electron out cost 0.01 eV more than the depth at a share of 25%, and 0.23 eV less than the depth at a share of 30%. A straight line through those gives the tuned share, 25.3%. An error of a tenth in the images' term would move that by 1.3 points.", "Band gap in the tuned hybrid, with spin–orbit coupling: 3.54 eV, direct, at Γ. Without the coupling the band gap is the same."]}, "run_times": {"this_calculation": ["Our DFT code, r²SCAN DFPT permittivity and Born charges with their ground state (6 atoms, 192 k-points, 768-point k-mesh for the field's response in a reduced basis): 2.8 min on 4 vCPUs (Intel Xeon).", "pydefect, image-charge correction: 2 s on 4 vCPUs (AMD EPYC).", "Our DFT code, PBE0 single point (6 atoms, 175 k-points): 8 s on 16 vCPUs (Intel Xeon).", "Our DFT code, range-separated hybrid single point (6 atoms, 175 k-points): 35 s on 16 vCPUs (Intel Xeon).", "Our DFT code, r²SCAN+SOC single point with band energies (6 atoms, 72 k-points, with a search for the band edges over many further k-points): 7 s on 16 vCPUs (Intel Xeon).", "Our DFT code, PBE0+SOC single point (6 atoms, 175 k-points): 42 s on 16 vCPUs (Intel Xeon)."]}}